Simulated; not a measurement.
{"formula": "NaTeI4", "space_group": "I-4m2", "property": "magnetic ground state among collinear orders", "method": {"name": "r²SCAN+rVV10", "program": "dft", "known_error": "On oxides and halides that come out as metals without a U in our tests, it told rightly whether a magnet has a net moment or is an antiferromagnet in 25 of 44, and gave moments to 32 of 38 that have no magnetic order. Its competing phases and elements may have used any of our builds. Put on one zero, their energies agreed within 0.13 meV per atom in nine of ten, but about one magnetic run in fifty ended in another state."}, "notes": ["The values leave out spin–orbit coupling."], "caution": "Some of these results are doubtful; see the notes after them.", "values": {"magnetic_order": "none", "kind_of_order_is_decided_in_this_method": true, "net_moment_μB_per_formula_unit": 0.0}, "structure": {"cell": {"a": 6.169, "c": 12.284}, "sites": [["Na", "2a", 0, 0, 0], ["Te", "2c", 0, 0.5, 0.25], ["I", "4e", 0, 0, 0.2551], ["I", "4f", 0, 0.5, 0.0106]], "relaxed_in": "r²SCAN+rVV10", "starting_structure": "a calculated one from the Alexandria database"}, "ground_state": {"method": "r²SCAN+rVV10", "program": "dft", "energy_above_hull_meV_per_atom": 36}, "notes_on_the_results": {"notes": ["No moments survive from a start with parallel spins.", "In our runs, under 1% of the halogen-rich crystals that began from a measured structure were metals without moments. So the real crystal may distort, split its valences or take moments, and have a gap, though HSE06 seldom opened one in such a metal's own structure."]}}